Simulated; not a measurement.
{"what": "Modifying a surface, as before an etch: added HF, on a rearranged form of fluorinated monoclinic ZrO₂(-111), with F", "coverage": "1 HF molecule in the cell, which is 0.8 per nm², or 1/3 for each (1×1) cell of the unreconstructed face", "series": "The coverage changes, through 1, 2, 4, 6 and 8 in the cell.", "method": "Plane-wave PAW DFT in our DFT code, with a smooth cutoff centred on 570 eV, a Γ-centred 2×2 mesh, a dipole correction, and Gaussian smearing of 0.02 eV, extrapolated to zero. Slabs and gases were relaxed in r²SCAN+rVV10. RPBE, rev-vdW-DF2 and HSE06 are single points on the r²SCAN+rVV10 structures and lattice, and of those only rev-vdW-DF2 has dispersion. The cell keeps the untreated lattice, so a modified layer can be strained. Energies have no zero-point, thermal or spin–orbit terms, and none is a barrier. Each slab's energy had a search for lower electronic states, spin-polarised ones included (a lighter one in HSE06). Each gas is the lowest of a few shapes, in each functional's own lowest spin, which needn't be the measured ground state.", "starting_surface": "Zr₃₆F₄₈O₄₈, over 133.1 Å². The slab was cut from the bulk crystal, with 3 trilayers, of which the lowest is held. Some of the top layer's O were each exchanged for two F, at places that were sought with the learned potential PET-MAD and ranked in r²SCAN+rVV10. That layer is an oxyfluoride, with about a quarter of the F below the surface. Its back has the same ending, which is held too. All that, and any count in its name, describes the surface as it was first made. A further search with nothing added, on learned potentials and then in DFT, found a rearranged form, which is the start here. Its energy against the first, in eV a cell, is -1.83 in r²SCAN+rVV10, -3.66 in RPBE and -2.19 in rev-vdW-DF2. Back bonds broken: 12 Zr–O and 12 Zr–F. New ones: 8 Zr–F and 9 Zr–O. Some F has gone into the slab, down to 2.4 Å under the first form's top cation. Atoms other than H, N, O, S and halogens that lie over 1.2 Å from the first places that they best match: 1 Zr (up to 2.0 Å; 1 lifted, by up to 1.9). Its top, from which heights count, lies 1.7 Å above the first form's. A real surface needn't have this form.", "search": "Basin hopping with short anneals, on the learned potentials PET-MAD-XS and PET-MAD-S (1.6), which have no spin, tried 4,747 structures, with the added atoms on the surface, in its bonds and beneath it. The lowest from a search that began on the surface as it was first made was a start and a candidate too. The lowest structures on like materials were also tried here, first on a learned potential. The surface's own atoms could move, but none was added or lost. A structure didn't count if a molecule had come off (but for a hydride that hydrogen bonds hold), if two like added atoms had bonded, if one lay among the held atoms, or if it stood over 6 Å above the starting top. DFT calculated 19 of them and relaxed 12, with PET-MAD-S choosing the optimiser's steps. The lowest in this cell needn't be the real surface's form, nor one that it can reach.", "known_errors": "This surface's values haven't been checked against measurements. On elemental metals, r²SCAN+rVV10 overbound 14 measured adatoms by a mean 12% of their bonds (0.41 eV), and RPBE erred by 5%. Against nine measured enthalpies of reactions among main-group gases, the bare electronic energies were off by a mean 2% (0.16 eV) in r²SCAN+rVV10, 8% in RPBE, 5% in rev-vdW-DF2 and 2% in HSE06. Against four of tungsten's fluorides, which also lack spin–orbit coupling, r²SCAN+rVV10 overbound by a mean 7% (0.9 eV). Removal energies haven't been checked against measurements, and aren't etch rates. They can jump by several eV between coverages, with how well the hole heals. Of about 1,600 whose remaining atoms another calculation also reached, a fifth were over 10% lower with the rest in its lowest known form. RPBE's removal energies can be far below the others'. In one test each on Si, TiN and HfO₂, relaxing the slabs in RPBE at its own volume raised them by 1, 5 and 19% (up to 0.65 eV), which closed under a fifth of that difference. A second search, twice as hard and from another seed, ended over 0.05 eV a cell above or below the first in 3 of 78 plain overlayers, and in 33 of 76 rebuilt layers. Those 33 differed by a median 3% of the mean reaction energy (0.04 eV), and four by over 10%. On the same structures and one k-point, VASP differed from our DFT code by a mean 0.7% in both 173 reaction energies (0.01 eV) and 100 removal energies (0.03 eV). Lower structures can still have been missed. A rebuilt layer's shift of levels depends on the structure that its search ended in, which all the methods share. In 76 such layers a second search moved it by a mean 22% (0.24 eV) in r²SCAN+rVV10, and by up to 2 eV, with a change of sign. It moved 78 plain overlayers' shifts by a mean 4%, and seven of those by 0.05 to 0.5 eV.", "lowest_structure_in_r²SCAN+rVV10": "Back bonds broken in the cell: 2 (2 of them to the starting surface's bridging OH, NHₓ or F). Added atoms that lie beneath a neighbour, other than H on N, O or a halogen: 0. Still whole: 0 of the 1 HF.", "reaction_energies_eV (negative is downhill)": [{"reaction": "HF(g) → HF(surface, split or whole)", "mean_from_the_starting_surface": {"r²SCAN+rVV10": -1.19, "RPBE": -0.17, "rev-vdW-DF2": -0.89, "HSE06": -0.77}, "methods_on_its_sign": "they agree"}], "taking_off_an_atom": {"about": "The energy to take one atom of the surface into the gas, alone or with ligands from within 5 Å. PET-MAD-S ranked up to 12 unlike atoms that have enough within that reach, mostly with only their own and the nearest others, and DFT relaxed what the easiest of those left behind. That had no further search, so each value is an upper bound on its reaction's energy in this cell. A lone atom was taken from a modified site. Bonds and moves are net changes, since a like atom can drop into the hole. Only these products were tried.", "from_this_surface": [{"leaves_as": "ZrF₄(g)", "its_unpaired_electrons_in_r²SCAN+rVV10": 0, "energy_eV": {"r²SCAN+rVV10": 2.75, "RPBE": 0.01, "rev-vdW-DF2": 1.94, "HSE06": 1.47}, "methods_on_the_sign": "too near zero to tell", "bonds_cut": {"Zr–F": 6}, "net_bonds_gained_by_the_rest": {"Zr–F": 3}, "its_ligands": "It had 4 of its 4 ligands already.", "atoms_tried": 9, "largest_move_of_the_rest_Å": 1.66}]}, "the_modified_layer": {"about": "All in r²SCAN+rVV10, as means over each group. For the surface's own atoms, two numbers are the values before and after the modification. Bonds are judged by distance. A back bond joins two of the starting surface's atoms, other than H and terminal groups, and counts as broken once it's 25% longer or another atom has gone into it. ICOHP (more negative for a stronger covalent bond, and not a bond energy) and the bond order ICOBI come from our DFT code's own, still provisional projection, and compare only between bonds of the same elements. Bader's charges are left out where their basins are in doubt. Löwdin's depend on the projection, and show only trends. The starting surface already has atoms like the added ones, so which count as added, here and in the structure, goes only by matching their places, and differs from the net change. That also counts any contact that has only slipped across our limit for a bond, with hardly a move.", "added_atoms": [{"atoms": "1 F, bonded to 2 Zr", "height_over_those_Å": 0.58, "Bader_charge_e": -0.75, "Löwdin_charge_e": -0.47, "F–Zr": {"length_Å": 2.132, "ICOHP_eV": -3.66, "ICOBI": 0.41}}, {"atoms": "1 H, bonded to 1 O", "height_over_those_Å": 0.23, "Bader_charge_e": 0.65, "Löwdin_charge_e": 0.4, "H–O": {"length_Å": 0.976, "ICOHP_eV": -9.49, "ICOBI": 0.72}}], "net_change_in_the_count_of_F_atoms, by_their_bonds_to_atoms_other_than_H": {"F with 1": -1, "F with 2": 4, "F with 3": -2}, "lowest_and_highest_added_atom_over_the_starting_top_Å": [-4.49, -1.73], "mean_distance_to_the_nearest_like_added_atom_Å": {"F": 11.97, "H": 11.97}, "the_surface's_atoms": [{"atoms": "1 O, bonded to 1 H of the added atoms", "rise_Å": -0.02, "Bader_charge_e": [-1.27, -1.32], "change_of_Löwdin_charge_e": 0.0, "back_bonds_an_atom": {"before": 3.0, "kept": 3.0}, "kept_back_bonds": {"to": "Zr", "length_Å": [2.093, 2.244], "ICOHP_eV": [-4.63, -3.05], "ICOBI": [0.609, 0.373]}}, {"atoms": "2 Zr, bonded to 1 F of the added atoms", "rise_Å": 0.2, "Bader_charge_e": [2.83, 2.84], "change_of_Löwdin_charge_e": 0.02, "back_bonds_an_atom": {"before": 5.0, "kept": 4.5, "broken": 0.5}, "kept_back_bonds": {"to": "F, O", "length_Å": [2.133, 2.199], "ICOHP_eV": [-3.87, -3.47], "ICOBI": [0.452, 0.406]}}], "broken_back_bonds_in_the_cell": 2}, "levels_eV": {"about": "The edges are the highest filled and lowest empty levels on the mesh, from the vacuum over the top face. The whole slab's are often states of its untreated back, so the upper half's take only levels with a third or more of their weight above about the starting slab's middle, and can jump by 1 eV or more as a level crosses that share. They are a thin slab's, which may be surface states, and aren't the bulk's ionisation energy or electron affinity.", "edges": {"r²SCAN+rVV10": {"before": {"whole_slab": [-9.17, -4.96], "upper_half": [-9.17, -4.47]}, "after": {"whole_slab": [-9.54, -5.03], "upper_half": [-9.54, -4.49]}}, "HSE06": {"before": {"whole_slab": [-10.05, -4.7], "upper_half": [-10.05, -4.17]}, "after": {"whole_slab": [-10.43, -4.78], "upper_half": [-10.43, -4.19]}}}, "rise_of_the_vacuum_level_over_the_held_atoms'_potential": {"r²SCAN+rVV10": 0.04, "RPBE": 0.04, "rev-vdW-DF2": 0.04, "HSE06": 0.05}}, "other_structures": {"others_that_r²SCAN+rVV10_relaxed_to_within_0.01_to_0.2_eV_a_cell": 2, "some_with_other_sites_or_bonds (which needn't be the next lowest)": [{"r²SCAN+rVV10_energy_above_this_one_eV_a_cell": 0.04, "added_atoms": "1 F bonded to 1 Zr; 1 H bonded to 1 O. Broken bonds of the surface's own: 0."}, {"r²SCAN+rVV10_energy_above_this_one_eV_a_cell": 0.2, "added_atoms": "1 F bonded to 1 Zr; 1 H bonded to 1 F. Broken bonds of the surface's own: 18. New ones: 17."}]}, "structure": {"about": "Relaxed in r²SCAN+rVV10, in Cartesian Å, and without its 57 deepest atoms.", "cell": [[11.97, 0.0, 0.0], [-4.981, 11.115, 0.0], [0.0, 0.0, 30.0]], "added": ["F -2.19 10.45 12.81", "H 8.10 8.32 10.05"], "others": ["F -4.32 9.77 14.56", "F 5.04 0.39 13.52", "F -1.45 3.81 13.19", "F 4.98 3.51 12.87", "Zr -4.18 9.72 12.70", "F 6.25 8.22 12.59", "F 5.91 10.74 12.58", "F -0.33 7.27 12.47", "F 1.87 4.98 12.39", "F -3.02 8.12 12.23", "F 8.20 3.48 11.96", "F 2.68 7.52 11.89", "F 6.66 5.99 11.84", "F 1.32 9.94 11.81", "Zr 4.52 0.05 11.76", "F 0.98 0.48 11.74", "F 0.37 2.86 11.60", "Zr -1.55 3.70 11.32", "O 3.36 1.72 11.31", "O -2.44 5.60 11.26", "O 4.14 5.44 11.11", "O 5.87 1.52 11.08", "Zr 5.07 7.23 11.06", "O 9.74 1.73 11.05", "O 4.34 9.21 11.04", "Zr 4.62 3.40 11.03", "F -1.12 9.32 10.84", "Zr -1.32 7.23 10.84", "F -0.03 5.34 10.72", "Zr 2.11 5.81 10.69", "F 7.02 9.52 10.63", "Zr 5.32 10.95 10.58", "Zr 7.67 2.13 10.45", "Zr 1.62 1.90 10.30", "Zr 2.46 9.18 10.30", "Zr 7.78 5.44 10.22", "F 0.84 7.67 10.15", "O 6.41 3.89 10.12", "O 2.55 3.79 9.95", "O 8.18 0.07 9.93", "O -3.29 7.57 9.82", "F 2.48 0.03 9.64", "O 3.34 7.35 9.61", "O 8.94 3.72 9.60", "F -0.10 0.87 9.50", "O 6.14 6.73 9.44", "F 0.63 10.34 9.39", "F -0.16 3.28 9.26", "O -1.20 6.66 8.73", "F 4.50 2.80 8.72", "O 5.18 10.29 8.63", "O 1.64 5.69 8.37", "O 7.31 1.95 8.31", "O 1.80 1.96 8.15", "O 2.47 9.31 8.12", "O 8.06 5.64 8.07", "O -3.95 9.40 8.05", "Zr 2.72 3.89 7.78", "Zr 8.48 0.13 7.77", "Zr -2.87 7.62 7.72", "O 9.75 1.76 7.67", "O -1.50 9.20 7.65", "O 4.09 5.40 7.64", "Zr 2.95 7.25 7.54", "Zr -2.72 10.97 7.53", "Zr 8.61 3.61 7.53", "O 4.27 0.47 7.36", "Zr 6.03 6.08 7.35", "Zr -0.30 2.34 7.33", "Zr 0.40 9.77 7.32", "O 4.89 7.85 7.23", "Zr -0.16 5.76 7.21", "O -1.44 4.18 7.17", "Zr 6.22 9.41 7.09", "Zr 5.59 1.98 7.07"]}, "run_times": ["r²SCAN+rVV10 relaxation of the starting surface in our DFT code, with other functionals' single points, 2 runs (132 atoms): 1,147 to 1,765 s each on 16 vCPUs (AMD EPYC, AMD EPYC 9755).", "r²SCAN+rVV10 relaxations of a gas in our DFT code, with other functionals' single points, 2 runs (2 to 5 atoms): 324 to 1,851 s each on 8 vCPUs (AMD EPYC, Intel Xeon).", "relaxations with the treatment undone, on the learned potential PET-MAD-S (1.6): 51 s on 16 vCPUs (AMD EPYC 9755).", "HSE06 single points in our DFT code, from r²SCAN+rVV10's states, 2 runs (132 to 134 atoms): 3,235 to 4,680 s each on 32 vCPUs (AMD EPYC 9755).", "basin hopping on the learned potentials PET-MAD-XS and PET-MAD-S (1.6), 3 runs (134 atoms): 1,408 to 1,589 s each on 16 vCPUs (AMD EPYC, Intel Xeon).", "r²SCAN+rVV10 relaxations of a coverage's candidates in our DFT code, with other functionals' single points, 2 runs (134 atoms): 1,302 to 6,242 s each on 16 vCPUs (AMD EPYC 9755, Intel Xeon 6975P-C).", "relaxations with a learned potential, and not DFT (134 atoms): 1 s on one shared H100.", "r²SCAN+rVV10 relaxations of the surfaces that products leave behind, in our DFT code, with other functionals' single points (129 atoms): 958 s on 16 vCPUs (Intel Xeon)."]}